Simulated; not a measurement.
{"formula": "CdS", "space_group": "P6_3mc", "property": "the optical frequencies, with the atoms that move in each", "method": {"name": "lattice dynamics at Γ, starting from the crystal as relaxed in r²SCAN", "program": "our DFT code", "run_in": "r²SCAN", "as_run": ["Our DFT code calculated the vibrations at Γ by perturbation theory in r²SCAN, for the relaxed crystal."], "in_general": "The harmonic frequencies at the zone centre of the primitive cell are calculated in the ground state's own method and magnetic order, for a metal or an insulator. They leave out the longitudinal shift, anharmonicity and the rest of the zone, so they can't show that a crystal is stable. Against 15 or more crystals' measurements, r²SCAN's and HSE06's highest frequency was typically 2 or 3% off, more if soft. Our DFT code gives the force constants, or VASP the forces on displaced atoms, from which our own scripts take them. The scripts impose the crystal's symmetry and the acoustic sum rule, and find the modes."}, "notes": ["Our DFT code calculated the vibrations at Γ by perturbation theory in r²SCAN, for the relaxed crystal."], "values": {"lowest_optical_vibration_at_Γ_in_cm⁻¹": 42, "highest_vibration_at_Γ_without_the_longitudinal_shift_in_cm⁻¹": 295}, "structure": {"cell": {"a": 4.164, "c": 6.766}, "sites": [["Cd", "2b", "1/3", "2/3", 0], ["S", "2b", "1/3", "2/3", 0.377]], "relaxed_in": "r²SCAN", "starting_structure": "a measured one from the Crystallography Open Database"}, "notes_on_the_results": {"notes": ["Optical vibrations at Γ in cm⁻¹, each with the element that has the largest share of its kinetic energy: 42 (×2, 83% Cd), 133 (97% Cd), 223 (78% S), 231 (×2, 78% S), 245 (×2, 83% S), 295 (97% S). In a polar crystal these are the transverse frequencies.", "Each element's frequency in cm⁻¹, if one of its atoms moved in every primitive cell, all in step, with the other atoms held, as a root mean square over sites and directions: Cd 114 and S 227. The root mean square of all the frequencies at Γ, with the three acoustic ones as zero, is 179 cm⁻¹."]}, "run_times": {"this_calculation": ["Our DFT code, r²SCAN DFPT Γ-point phonons with their ground state (4 atoms, 196 k-points): 36 s on 4 vCPUs (Intel Xeon)."]}}